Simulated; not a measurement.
{"formula": "C12H10Br3N2Sb", "space_group": "P-1", "property": "electric field gradients and quadrupole couplings", "method": {"name": "r²SCAN+rVV10", "program": "dft", "known_error": "In our tests on 74 crystals, 83 quadrupole couplings of various elements lay typically 10% from the measured ones, and within 25% four times in five, though small ones can be far off."}, "notes": ["The gradients are for atoms at rest. Vzz is the tensor's principal value of largest size. A coupling is the size of eQVzz/h, for the isotope's tabulated quadrupole moment Q (Stone, IAEA, INDC(NDS)-0833, 2021). A site's number counts its element's sites in the structure's order.", "Spin–orbit coupling is left out, which can move the gradients at and beside Sb. In our tests it moved some heavy elements' by next to nothing, and Bi's in Bi₂Se₃ by over half.", "Our tests had no ²H, and no ¹⁴N in a molecule. Where water or a CH₃, NH₃ or NH₄ group turns, a measured coupling is an average, and can be far smaller.", "The remaining notes are on the crystal's structure and ground state.", "The gap in r²SCAN+rVV10 is typically 20 to 30% too narrow, by our tests."], "caution": "Some of these results are doubtful; see the notes after them.", "values": {"sites": {"N1": {"Vzz_1e21_V_per_m2": -4.89, "asymmetry": 0.04, "isotope": "14N", "quadrupole_coupling_size_MHz": 2.42, "highest_NQR_line_MHz": 1.84}, "N2": {"Vzz_1e21_V_per_m2": -6.43, "asymmetry": 0.15, "isotope": "14N", "quadrupole_coupling_size_MHz": 3.18, "highest_NQR_line_MHz": 2.5}, "H1": {"Vzz_1e21_V_per_m2": 2.77, "asymmetry": 0.09, "isotope": "2H", "quadrupole_coupling_size_MHz": 0.191, "highest_NQR_line_MHz": 0.147}, "H2": {"Vzz_1e21_V_per_m2": 2.71, "asymmetry": 0.08, "isotope": "2H", "quadrupole_coupling_size_MHz": 0.187, "highest_NQR_line_MHz": 0.144}, "H3": {"Vzz_1e21_V_per_m2": 2.83, "asymmetry": 0.08, "isotope": "2H", "quadrupole_coupling_size_MHz": 0.196, "highest_NQR_line_MHz": 0.15}, "H4": {"Vzz_1e21_V_per_m2": 2.78, "asymmetry": 0.07, "isotope": "2H", "quadrupole_coupling_size_MHz": 0.192, "highest_NQR_line_MHz": 0.147}, "H5": {"Vzz_1e21_V_per_m2": 2.74, "asymmetry": 0.09, "isotope": "2H", "quadrupole_coupling_size_MHz": 0.189, "highest_NQR_line_MHz": 0.146}, "H6": {"Vzz_1e21_V_per_m2": 2.74, "asymmetry": 0.08, "isotope": "2H", "quadrupole_coupling_size_MHz": 0.189, "highest_NQR_line_MHz": 0.146}, "H7": {"Vzz_1e21_V_per_m2": 2.73, "asymmetry": 0.07, "isotope": "2H", "quadrupole_coupling_size_MHz": 0.189, "highest_NQR_line_MHz": 0.145}, "H8": {"Vzz_1e21_V_per_m2": 2.78, "asymmetry": 0.06, "isotope": "2H", "quadrupole_coupling_size_MHz": 0.192, "highest_NQR_line_MHz": 0.147}, "H9": {"Vzz_1e21_V_per_m2": 2.72, "asymmetry": 0.09, "isotope": "2H", "quadrupole_coupling_size_MHz": 0.188, "highest_NQR_line_MHz": 0.145}, "H10": {"Vzz_1e21_V_per_m2": 2.84, "asymmetry": 0.07, "isotope": "2H", "quadrupole_coupling_size_MHz": 0.196, "highest_NQR_line_MHz": 0.15}, "C1": {"Vzz_1e21_V_per_m2": 3.17, "asymmetry": 0.94}, "C2": {"Vzz_1e21_V_per_m2": 2.89, "asymmetry": 0.08}, "C3": {"Vzz_1e21_V_per_m2": 2.93, "asymmetry": 0.87}, "C4": {"Vzz_1e21_V_per_m2": 3.02, "asymmetry": 0.94}, "C5": {"Vzz_1e21_V_per_m2": 2.93, "asymmetry": 0.07}, "C6": {"Vzz_1e21_V_per_m2": 3.77, "asymmetry": 0.14}, "C7": {"Vzz_1e21_V_per_m2": 3.14, "asymmetry": 0.83}, "C8": {"Vzz_1e21_V_per_m2": 2.79, "asymmetry": 0.08}, "C9": {"Vzz_1e21_V_per_m2": 3.16, "asymmetry": 0.46}, "C10": {"Vzz_1e21_V_per_m2": 3.72, "asymmetry": 0.16}, "C11": {"Vzz_1e21_V_per_m2": 3.16, "asymmetry": 0.47}, "C12": {"Vzz_1e21_V_per_m2": 3.04, "asymmetry": 0.07}, "Sb": {"Vzz_1e21_V_per_m2": 13.2, "asymmetry": 0.99, "isotope": "121Sb", "quadrupole_coupling_size_MHz": 174, "highest_NQR_line_MHz": 46.0}, "Br1": {"Vzz_1e21_V_per_m2": 38.7, "asymmetry": 0.05, "Vzz_axis": "towards a neighbouring Sb", "isotope": "79Br", "quadrupole_coupling_size_MHz": 289, "highest_NQR_line_MHz": 145}, "Br2": {"Vzz_1e21_V_per_m2": -8.72, "asymmetry": 0.44, "Vzz_axis": "at 75° to the line to its nearest atom, an H", "isotope": "79Br", "quadrupole_coupling_size_MHz": 65.1, "highest_NQR_line_MHz": 33.6}, "Br3": {"Vzz_1e21_V_per_m2": 39.8, "asymmetry": 0.1, "Vzz_axis": "towards a neighbouring Sb", "isotope": "79Br", "quadrupole_coupling_size_MHz": 297, "highest_NQR_line_MHz": 149}}}, "structure": {"cell": {"a": 9.009, "b": 9.096, "c": 9.814, "alpha": 67.01, "beta": 80.75, "gamma": 76.36}, "sites": [["N", "2i", 0.13, 0.0819, 0.2173], ["N", "2i", 0.2356, 0.2642, 0.735], ["H", "2i", 0.0357, 0.7435, 0.732], ["H", "2i", 0.091, 0.3612, 0.8775], ["H", "2i", 0.1455, 0.4262, 0.2586], ["H", "2i", 0.2675, 0.5275, 0.8865], ["H", "2i", 0.3095, 0.9191, 0.1651], ["H", "2i", 0.3295, 0.4975, 0.3166], ["H", "2i", 0.3941, 0.1797, 0.5927], ["H", "2i", 0.4122, 0.667, 0.4061], ["H", "2i", 0.4275, 0.6829, 0.8514], ["H", "2i", 0.5077, 0.0777, 0.1473], ["C", "2i", 0.0856, 0.2219, 0.2412], ["C", "2i", 0.1881, 0.3154, 0.2363], ["C", "2i", 0.202, 0.3605, 0.8147], ["C", "2i", 0.2792, 0.0324, 0.1844], ["C", "2i", 0.3015, 0.4526, 0.8195], ["C", "2i", 0.3446, 0.265, 0.2039], ["C", "2i", 0.3713, 0.2579, 0.6566], ["C", "2i", 0.3882, 0.1209, 0.1749], ["C", "2i", 0.4395, 0.4671, 0.2602], ["C", "2i", 0.4454, 0.4448, 0.7401], ["C", "2i", 0.4612, 0.3529, 0.2001], ["C", "2i", 0.4783, 0.3442, 0.6572], ["Sb", "2i", 0.0495, 0.0812, 0.7701], ["Br", "2i", 0.0943, 0.682, 0.4459], ["Br", "2i", 0.1817, 0.7729, 0.0213], ["Br", "2i", 0.2364, 0.9584, 0.5936]], "relaxed_in": "r²SCAN+rVV10", "starting_structure": "a measured one from the Crystallography Open Database"}, "ground_state": {"method": "r²SCAN+rVV10", "program": "dft", "energy_above_hull_meV_per_atom": 221, "magnetic_order": "none"}, "notes_on_the_results": {"notes": ["By Löwdin's projections, Br1's p orbital along the axis of Vzz holds 1.55 electrons, and the two across it 1.93 each on average; Br2's p orbital along the axis of Vzz holds 1.93 electrons, and the two across it 1.80 each on average; Br3's p orbital along the axis of Vzz holds 1.54 electrons, and the two across it 1.93 each on average. These counts move charge from anions to cations, so they compare only between sites with like neighbours, and to about 0.03 electron. In our tests such counts followed large changes of a gradient, but not always those of about 10%.", "Where the asymmetry is near 1, Vzz's sign and axis say little."]}, "run_times": {"this_property": ["r²SCAN+rVV10 single point with electric field gradients (56 atoms, 60 k-points): 28 s on 16 vCPUs (AMD EPYC).", "r²SCAN+rVV10 single point (56 atoms, 60 k-points): 61 s on 16 vCPUs (AMD EPYC).", "Together these used 24 vCPU-minutes."]}}